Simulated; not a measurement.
{"formula": "NpI5", "space_group": "P-1", "property": "magnetic ground state among collinear orders", "method": {"name": "r²SCAN+rVV10", "program": "dft", "known_error": "On compounds of Ce, Yb and the actinides in our tests, it told rightly whether a magnet has a net moment or is an antiferromagnet in 29 of 41, and gave moments to 30 of 43 that have no magnetic order."}, "notes": ["The moments are spins alone, and a site's is that within a sphere whose radius is about 0.4 of its atom's shortest bond.", "A label such as I3 counts that element's sites, in the structure's order.", "The values with spin–orbit coupling rest on a further run, with no atom moved and the spins started along c. All the others leave it out. A small change in an actinide's spin doesn't show that the coupling matters little.", "A partly filled 5f shell has several states in r²SCAN, and a calculation can end in one that is up to 0.1 eV per atom above the lowest, with another gap and another ranking of the magnetic orders. An order of the 5f electrons can distort a crystal far more here than it really does: in our tests it strained a cubic one by 3.5%.", "The moments on neptunium are the spins alone, without the orbital moment, which opposes the spin and is usually as large or larger. The real moments on neptunium, and their order, may be quite different, or they may vanish.", "r²SCAN puts the filled 5f levels of neptunium too high and the empty ones too low, so the real gap may be much wider than r²SCAN's, as it was by 1.5 to 2 eV in our tests of three dioxides.", "The ground state's band edges weren't searched for again with spin–orbit coupling, so its gap with that may be too wide. The ground state's two gaps alone don't show whether spin–orbit coupling has inverted the bands.", "With spin–orbit coupling a gap in r²SCAN+rVV10 is usually too narrow, unless the bands are inverted, so it needn't be nearer the real one than the gap without."], "caution": "Some of these results are doubtful; see the notes after them.", "structure": {"cell": {"a": 7.884, "b": 8.002, "c": 9.459, "alpha": 106.24, "beta": 94.18, "gamma": 108.51}, "sites": [["Np", "2i", 0.0577, 0.4409, 0.2369], ["I", "2i", 0.1479, 0.3565, 0.5372], ["I", "2i", 0.1516, 0.3669, 0.9184], ["I", "2i", 0.2692, 0.1777, 0.2117], ["I", "2i", 0.2705, 0.8942, 0.8541], ["I", "2i", 0.3829, 0.7679, 0.3375]], "relaxed_in": "r²SCAN+rVV10", "starting_structure": "a guess, made by putting other elements into a structure that a learned potential had relaxed, and scaling its cell"}, "values": {"magnetic_order": "antiferromagnetic", "kind_of_order_is_decided_in_this_method": true, "net_moment_μB_per_formula_unit": 0.0, "site_moments_μB": {"Np": [3.07, -3.07], "I3": [0.36, -0.36], "I1": [0.16, -0.16], "I5": [0.08, -0.08], "I4": [0.21, -0.21]}, "with_spin_orbit": {"sizes_of_spin_moments_μB": {"Np": 2.88, "I": {"from": 0.0, "to": 0.3}}}, "without_it_on_the_same_k_points": {"sizes_of_spin_moments_μB": {"Np": 3.07, "I": {"from": 0.01, "to": 0.35}}}, "list_of_orders_from_another_structure_or_filling": [{"order": "parallel spins", "energy_meV_per_magnetic_atom": 0}, {"order": "the ground state's order (spins opposed in half of the Np–Np pairs at 5.02 Å and none at 7.27 Å)", "energy_meV_per_magnetic_atom": 0.6}, {"order": "spins opposed in half of the Np–Np pairs at 5.02 Å and half at 7.27 Å", "energy_meV_per_magnetic_atom": 4.4}, {"order": "spins opposed in half of the Np–Np pairs at 5.02 Å and all at 7.27 Å", "energy_meV_per_magnetic_atom": 7.9}, {"order": "spins opposed in all of the Np–Np pairs at 5.02 Å and none at 7.27 Å", "energy_meV_per_magnetic_atom": 50}]}, "ground_state": {"method": "r²SCAN+rVV10", "program": "dft", "energy_above_hull_meV_per_atom": 127}, "notes_on_the_results": {"notes": ["By their coarse meshes of k-points, the list's energies can be several meV off.", "The runs in the list of orders had another structure, spin state or filling of the orbitals than the ground state, so their energies don't measure the coupling of its spins.", "The crystal's relaxation began in space group C2/c with 12 atoms in the primitive cell, and didn't keep that symmetry.", "Spins are opposed in all of the Np–Np pairs at 4.91 Å and in none at 5.01 Å. The spins form (0 1 −1) layers 2.8 to 4.0 Å apart, two up and two down.", "This is the lowest state found from 16 collinear starts. The list's distances and energies, per Np, are from rougher runs with fewer k-points, on the structure to which parallel spins first relaxed. With the two compared states relaxed and with the full k-points, this state lies 6.6 meV per Np below parallel spins. The list leaves out further states, from +8.4 up.", "Parallel spins gain 32 meV per Np by a distortion that changes the crystal's symmetry, to which an opposed order led, and the comparison allows for that. Much of that gain may come from another filling of the f orbitals, and not from the atoms' moves."]}}